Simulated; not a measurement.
{"formula": "BaGeP2", "space_group": "I-42d", "property": "spin–orbit splittings at the band edges", "method": {"name": "r²SCAN with spin–orbit coupling", "program": "dft", "known_error": "In our tests on 11 semiconductors with no atom heavier than tellurium, r²SCAN's split-off energies were typically 5% under the measured ones (in Carrier and Wei, arXiv:cond-mat/0403409), while its gaps are usually too narrow, and its spin splittings have had only one test against measurement (Sakano et al., arXiv:1205.3005)."}, "notes": ["The bands, and so the gap, were made self-consistent with spin–orbit coupling, with no atom moved.", "Coordinates of k are in the reciprocal axes of the conventional cell."], "caution": "The crystal's structure or ground state is in some doubt; see the notes after the results.", "values": {"r²SCAN_gap_without_the_coupling_eV": 0.78, "r²SCAN_gap_with_the_coupling_eV": 0.78, "valence_top_at": "Γ", "conduction_bottom_at": "near k = (0.66, 0, 0.01)", "valence_spin_splitting_meV": 0, "valence_spin_splitting_coefficient_α_eV_Å": "under 0.05", "conduction_spin_splitting_meV": 1}, "structure": {"cell": {"a": 7.202, "c": 7.881}, "sites": [["Ba", "4a", 0, 0, 0], ["Ge", "4b", 0, 0, 0.5], ["P", "8d", 0.3458, 0.25, 0.125]], "relaxed_in": "r²SCAN+rVV10", "starting_structure": "a calculated one from the Alexandria database"}, "ground_state": {"method": "r²SCAN+rVV10", "program": "dft", "energy_above_hull_meV_per_atom": 59, "magnetic_order": "none"}, "notes_on_the_results": {"notes": ["Without the coupling, neither edge is a threefold level that lies clear of the other bands, so no split-off energy is given.", "Spins at the valence edge: the band's two branches lie within 1 meV of each other. Near Γ they have no splitting that is linear in k, or one with a coefficient under 0.05 eV Å. The fit gives about 0.023, which is too small to be resolved here.", "Spins at the conduction edge: the band's two branches lie 1.1 meV apart. The edge is a valley away from the k-points at which time reversal makes them meet, so it has no linear coefficient.", "The remaining notes are on the crystal's structure and ground state.", "At its size, the gap in r²SCAN+rVV10 is typically 20 to 40% too narrow, by our tests, and can be under half the real one."]}, "run_times": {"this_property": ["r²SCAN single point, 2 runs (8 atoms): 6 s (75 k-points) and 9 s (192 k-points) on 4 vCPUs (AMD EPYC).", "r²SCAN single point with band energies, 2 runs (8 atoms, 5×5×5 k-mesh): 8 s (bands at 10 k-points) and 16 s (bands at 67 k-points) on 4 vCPUs (AMD EPYC).", "r²SCAN+SOC single point with band energies (8 atoms, 72 k-points, with a search for the band edges over many further k-points): 24 s on 16 vCPUs (AMD EPYC).", "Together these used 9.0 vCPU-minutes."]}}